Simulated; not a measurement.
{"material": "amorphous Ti₀.₆Al₀.₄O₁.₈ on Si", "family": "amorphous insulators on silicon, germanium and other cubic channels", "design": {"channel": "Si", "host": "Ti", "guest": "Al", "share": 0.4, "nitrogen": 0}, "what": "one periodic stack of amorphous Ti₀.₆Al₀.₄O₁.₈ and Si(001), with two interfaces", "formula": "Al18Ti27O97Si88", "method": "A stack is periodic, with two abrupt interfaces on Si(001), and has no native oxide, interlayer, hydrogen or fixed charge. The insulator has just enough extra anions to take the electrons of the faces' cut bonds. The insulator was melted and quenched between the faces by the learned potential PET-MAD, with every mass set to 25 u, under restraints that keep the channel whole, its back bonds free of anions, the anions apart and the film unpolarised. Then r²SCAN relaxed it for up to about eight steps at one k-point, with the channel's inner planes held, and lined up the two sides by the potentials at their atoms. The insulator's edges are medians over 6 cells of the glass alone, which PET-MAD quenched and r²SCAN relaxed. They are from PBE0 with 1/ε∞ of exact exchange, in one snapshot of PET-MAD's zero-point and 300 K vibrations. The channel's edges are HSE06's at r²SCAN's lattice, with the valence edge raised as spin–orbit coupling raises r²SCAN's. The code is our DFT code, but for the channel's lattice and spin–orbit shift and the glass's ε∞, which are VASP's.", "check_against_measurements": {"summary": "This method failed its check, against internal photoemission from one group on 12 channels and photoemission from seven groups on silicon. Between channels, a change in the insulator's conduction edge over the channel's valence edge was 0.68 eV off (root mean square), where 0.5 was allowed and predicting no change gives 0.70. A change of insulator was 0.69 eV off for electrons, against 0.64, and 0.87 for holes, against 0.92. Without silica, both were about twice as far off as predicting no change. Against internal photoemission, the conduction edges of insulators other than silica lay 0.5 eV too low on silicon, on average, and 0.5 eV too high on germanium. Barriers for holes were 0.7 eV too high on average, and Al₂O₃'s and HfO₂'s on silicon 0.9 to 2.3 eV too high. Nine of the alloy channels weren't compared, SiGe among them. The channel's gap, which the barrier for electrons subtracts, is unchecked, as are the density, the permittivity and the bonds.", "properties": {}}, "caveats": ["The potential feels no long-range field, and it sets where the ions near the interface end up, and so the interface's dipole. Melting eight pairs again in r²SCAN moved their mean barriers by up to 0.7 eV, and the standard errors leave that out.", "A stack has a gap if r²SCAN gives it over 0.3 eV at its one k-point. The others are averaged in, and the mean is unsound if they are the majority.", "By our own rule, a cell is partly crystallised if its cations' strongest Bragg peak is over half a perfect crystal's. Glassy ones have 0.15 to 0.4 of it, and some lie between.", "The hybrid's gaps of these glasses can miss those of real films by about 2 eV either way. Silica's is 9.9 eV against a measured 8.9 (Afanas'ev and Stesmans, 2000)."], "against_photoemission": "This very pair wasn't compared. In the check's TiO₂ on Si, the barrier for holes is 1.13 eV above one group's measured value. This design may miss by another amount.", "this_stack": {"electron_barrier_ev": null, "hole_barrier_ev": null, "r2scan_gap_at_one_k_point_ev": 0.024}, "mean_of_all_stacks": {"electron_barrier_ev": null, "hole_barrier_ev": null, "percent_with_a_gap": 20.0}, "partly_crystallised": false, "strongest_bragg_peak_of_the_cations": 0.271, "mean_atom_of_the_channel_faces": {"bonds_to_insulator_anions": 2.0, "bonds_to_insulator_cations": 0.0, "bonds_along_the_face": 0.0, "share_with_under_four_bonds": 0.0}, "largest_force_left_ev_angstrom": 0.186, "quench_ps": 14.4, "structure_from_learned_potential": {"lattice_angstrom": [[10.88, 0.0, 0.0], [0.0, 10.88, 0.0], [0.0, 0.0, 30.744]], "sites_fractional": [["Si", 0.0275, 0.0258, 0.4412], ["Si", 0.2386, 0.2323, 0.4466], ["Si", 0.0102, 0.515, 0.4431], ["Si", 0.2021, 0.7362, 0.4492], ["Si", 0.5158, 0.0118, 0.4429], ["Si", 0.7239, 0.2164, 0.444], ["Si", 0.5209, 0.5133, 0.4437], ["Si", 0.7212, 0.7267, 0.4458], ["Si", 0.1273, 0.3743, 0.4009], ["Si", 0.3762, 0.1248, 0.3997], ["Si", 0.1211, 0.875, 0.3974], ["Si", 0.3677, 0.6298, 0.4055], ["Si", 0.6263, 0.3705, 0.3994], ["Si", 0.8741, 0.1232, 0.3986], ["Si", 0.6237, 0.8715, 0.3988], ["Si", 0.8695, 0.6257, 0.4001], ["Si", 0.9994, 0.2519, 0.3551], ["Si", 0.2516, 0.999, 0.3546], ["Si", 0.9949, 0.7494, 0.3544], ["Si", 0.2517, 0.5019, 0.3566], ["Si", 0.4985, 0.25, 0.3545], ["Si", 0.7506, 0.9963, 0.3545], ["Si", 0.4938, 0.7478, 0.3562], ["Si", 0.75, 0.4975, 0.3548], ["Si", 0.125, 0.125, 0.3096], ["Si", 0.375, 0.375, 0.3096], ["Si", 0.125, 0.625, 0.3096], ["Si", 0.375, 0.875, 0.3096], ["Si", 0.625, 0.125, 0.3096], ["Si", 0.875, 0.375, 0.3096], ["Si", 0.625, 0.625, 0.3096], ["Si", 0.875, 0.875, 0.3096], ["Si", 0.0, 0.0, 0.2654], ["Si", 0.25, 0.25, 0.2654], ["Si", 0.0, 0.5, 0.2654], ["Si", 0.25, 0.75, 0.2654], ["Si", 0.5, 0.0, 0.2654], ["Si", 0.75, 0.25, 0.2654], ["Si", 0.5, 0.5, 0.2654], ["Si", 0.75, 0.75, 0.2654], ["Si", 0.125, 0.375, 0.2212], ["Si", 0.375, 0.125, 0.2212], ["Si", 0.125, 0.875, 0.2212], ["Si", 0.375, 0.625, 0.2212], ["Si", 0.625, 0.375, 0.2212], ["Si", 0.875, 0.125, 0.2212], ["Si", 0.625, 0.875, 0.2212], ["Si", 0.875, 0.625, 0.2212], ["Si", 0.0, 0.25, 0.1769], ["Si", 0.25, 0.0, 0.1769], ["Si", 0.0, 0.75, 0.1769], ["Si", 0.25, 0.5, 0.1769], ["Si", 0.5, 0.25, 0.1769], ["Si", 0.75, 0.0, 0.1769], ["Si", 0.5, 0.75, 0.1769], ["Si", 0.75, 0.5, 0.1769], ["Si", 0.125, 0.125, 0.1327], ["Si", 0.375, 0.375, 0.1327], ["Si", 0.125, 0.625, 0.1327], ["Si", 0.375, 0.875, 0.1327], ["Si", 0.625, 0.125, 0.1327], ["Si", 0.875, 0.375, 0.1327], ["Si", 0.625, 0.625, 0.1327], ["Si", 0.875, 0.875, 0.1327], ["Si", 0.9968, 0.0038, 0.0862], ["Si", 0.2563, 0.2474, 0.0888], ["Si", 0.0071, 0.4895, 0.0912], ["Si", 0.2497, 0.7549, 0.0877], ["Si", 0.5047, 0.993, 0.0885], ["Si", 0.7542, 0.2467, 0.0848], ["Si", 0.4992, 0.4952, 0.087], ["Si", 0.7503, 0.7524, 0.0913], ["Si", 0.1341, 0.373, 0.0447], ["Si", 0.3774, 0.1154, 0.0457], ["Si", 0.1181, 0.8751, 0.0428], ["Si", 0.3802, 0.6317, 0.0442], ["Si", 0.6182, 0.3641, 0.0409], ["Si", 0.8852, 0.1284, 0.0353], ["Si", 0.6375, 0.8755, 0.0436], ["Si", 0.875, 0.6172, 0.055], ["Si", 0.0503, 0.2343, 0.9928], ["Si", 0.2386, 0.01, 0.0003], ["Si", 0.9966, 0.7241, 0.0069], ["Si", 0.2224, 0.5364, 0.005], ["Si", 0.5143, 0.208, 0.9962], ["Si", 0.7379, 0.0117, 0.9936], ["Si", 0.5426, 0.7199, 0.0028], ["Si", 0.7447, 0.5118, 0.0087], ["O", 0.4919, 0.2701, 0.5651], ["Al", 0.1134, 0.2904, 0.5741], ["O", 0.8779, 0.5554, 0.6316], ["O", 0.1508, 0.1238, 0.9814], ["Al", 0.7421, 0.4696, 0.6144], ["O", 0.8997, 0.7589, 0.9704], ["Al", 0.5472, 0.6644, 0.8975], ["O", 0.3972, 0.9307, 0.8177], ["O", 0.7089, 0.7912, 0.6885], ["Ti", 0.7494, 0.8341, 0.5488], ["O", 0.036, 0.3156, 0.9476], ["Ti", 0.1727, 0.4868, 0.6972], ["O", 0.2539, 0.3787, 0.5725], ["O", 0.9688, 0.7656, 0.8927], ["O", 0.3173, 0.8652, 0.5662], ["O", 0.2075, 0.8967, 0.6456], ["Al", 0.5122, 0.1443, 0.6], ["O", 0.7081, 0.7945, 0.778], ["O", 0.485, 0.0034, 0.8981], ["Ti", 0.8151, 0.7243, 0.6336], ["O", 0.6425, 0.6125, 0.9917], ["Ti", 0.2013, 0.4542, 0.9065], ["O", 0.1093, 0.6298, 0.9925], ["O", 0.3892, 0.6786, 0.6198], ["O", 0.4772, 0.438, 0.4862], ["Al", 0.9387, 0.325, 0.7428], ["Al", 0.9585, 0.0416, 0.5376], ["Ti", 0.8837, 0.3476, 0.5261], ["O", 0.2348, 0.5633, 0.864], ["Ti", 0.6378, 0.937, 0.6585], ["O", 0.9956, 0.2059, 0.5433], ["O", 0.6218, 0.3589, 0.8423], ["Ti", 0.3564, 0.156, 0.9006], ["Ti", 0.5086, 0.031, 0.8386], ["O", 0.8106, 0.9834, 0.5488], ["Al", 0.1641, 0.8328, 0.5486], ["O", 0.197, 0.6718, 0.7008], ["Ti", 0.02, 0.5775, 0.5955], ["O", 0.509, 0.0165, 0.5701], ["O", 0.3376, 0.1361, 0.7301], ["O", 0.8134, 0.1846, 0.8467], ["Al", 0.1482, 0.9828, 0.8413], ["O", 0.6602, 0.6076, 0.6053], ["O", 0.8906, 0.4034, 0.7908], ["O", 0.4628, 0.9074, 0.6526], ["O", 0.1232, 0.6879, 0.5718], ["O", 0.0188, 0.4262, 0.57], ["Ti", 0.7834, 0.169, 0.6619], ["O", 0.1411, 0.5241, 0.6365], ["O", 0.1729, 0.8176, 0.8459], ["Ti", 0.1949, 0.2063, 0.7595], ["Ti", 0.4741, 0.3828, 0.8659], ["Al", 0.3417, 0.8352, 0.6216], ["O", 0.4385, 0.2204, 0.9506], ["O", 0.7611, 0.0251, 0.6976], ["O", 0.3204, 0.8568, 0.7281], ["O", 0.3409, 0.6741, 0.7959], ["O", 0.3526, 0.4343, 0.6575], ["Ti", 0.3749, 0.2726, 0.686], ["Al", 0.9299, 0.4297, 0.9297], ["O", 0.4141, 0.4537, 0.8159], ["Ti", 0.3968, 0.9825, 0.7057], ["O", 0.6726, 0.5408, 0.6828], ["Ti", 0.0982, 0.819, 0.6913], ["O", 0.9799, 0.9769, 0.487], ["O", 0.1318, 0.1288, 0.4542], ["O", 0.0688, 0.9602, 0.5717], ["O", 0.6515, 0.0274, 0.8043], ["Al", 0.4197, 0.8764, 0.9262], ["O", 0.9958, 0.0112, 0.8542], ["O", 0.5527, 0.9721, 0.7249], ["O", 0.521, 0.3135, 0.7118], ["O", 0.7715, 0.9507, 0.9475], ["O", 0.6227, 0.6173, 0.458], ["O", 0.205, 0.8088, 0.4945], ["Ti", 0.6656, 0.3898, 0.7073], ["O", 0.0658, 0.0114, 0.6909], ["O", 0.6284, 0.1142, 0.9865], ["O", 0.6451, 0.4944, 0.7628], ["O", 0.2931, 0.5168, 0.7431], ["O", 0.8729, 0.0041, 0.7738], ["O", 0.9458, 0.4563, 0.4859], ["O", 0.7142, 0.3349, 0.6476], ["Ti", 0.0535, 0.6703, 0.8605], ["O", 0.801, 0.2789, 0.7182], ["Al", 0.4567, 0.9036, 0.5375], ["O", 0.3142, 0.9424, 0.9613], ["O", 0.6182, 0.1159, 0.4576], ["Ti", 0.7869, 0.3439, 0.838], ["O", 0.5872, 0.6538, 0.8346], ["O", 0.2897, 0.2748, 0.494], ["O", 0.0257, 0.1921, 0.7468], ["O", 0.4505, 0.188, 0.8503], ["O", 0.4125, 0.7634, 0.8839], ["O", 0.9622, 0.7757, 0.6581], ["O", 0.0914, 0.5836, 0.8], ["Al", 0.9434, 0.5587, 0.7772], ["O", 0.0482, 0.8467, 0.7452], ["Ti", 0.241, 0.5014, 0.8011], ["O", 0.7092, 0.7067, 0.8998], ["O", 0.8353, 0.4092, 0.8857], ["Ti", 0.7082, 0.9514, 0.7538], ["O", 0.7755, 0.4029, 0.5637], ["O", 0.8347, 0.4595, 0.9723], ["O", 0.111, 0.6184, 0.458], ["O", 0.7814, 0.8858, 0.8611], ["Ti", 0.6936, 0.6586, 0.7257], ["O", 0.2706, 0.4895, 0.9575], ["O", 0.5111, 0.7633, 0.9526], ["Al", 0.8278, 0.8142, 0.9224], ["O", 0.7874, 0.2593, 0.4892], ["O", 0.4333, 0.5185, 0.5657], ["O", 0.1553, 0.049, 0.7871], ["O", 0.7646, 0.785, 0.4917], ["O", 0.9155, 0.1209, 0.6333], ["O", 0.1477, 0.1819, 0.6157], ["O", 0.0259, 0.4581, 0.7255], ["Ti", 0.3086, 0.5136, 0.6094], ["Ti", 0.7476, 0.7344, 0.8371], ["Al", 0.3323, 0.692, 0.7364], ["Ti", 0.5149, 0.5728, 0.7882], ["O", 0.2007, 0.3334, 0.7971], ["O", 0.7076, 0.8594, 0.6135], ["O", 0.237, 0.0611, 0.8808], ["O", 0.5593, 0.7778, 0.5493], ["Ti", 0.0775, 0.0424, 0.6304], ["O", 0.2106, 0.3131, 0.7071], ["O", 0.8481, 0.6252, 0.7385], ["O", 0.8698, 0.7332, 0.5764], ["O", 0.501, 0.6678, 0.7377], ["O", 0.301, 0.3232, 0.8894], ["O", 0.8889, 0.645, 0.8266], ["O", 0.4088, 0.16, 0.6466], ["O", 0.454, 0.9417, 0.483], ["O", 0.6448, 0.1031, 0.6343], ["Al", 0.025, 0.0114, 0.7483], ["Ti", 0.8482, 0.027, 0.8341], ["Al", 0.3304, 0.7889, 0.8353], ["O", 0.5013, 0.5087, 0.9014], ["Ti", 0.3987, 0.363, 0.5322], ["Al", 0.5215, 0.6495, 0.5821], ["O", 0.0413, 0.5264, 0.9032]]}, "structure_after_r2scan": {"lattice_angstrom": [[10.88, 0.0, 0.0], [0.0, 10.88, 0.0], [0.0, 0.0, 30.744]], "sites_fractional": [["Si", 0.024, 0.022, 0.4397], ["Si", 0.2316, 0.2318, 0.444], ["Si", 0.0098, 0.517, 0.4419], ["Si", 0.206, 0.7336, 0.4481], ["Si", 0.5106, 0.014, 0.441], ["Si", 0.7241, 0.2124, 0.442], ["Si", 0.5223, 0.5164, 0.4428], ["Si", 0.7108, 0.7397, 0.4473], ["Si", 0.1231, 0.3756, 0.3995], ["Si", 0.3734, 0.1285, 0.3984], ["Si", 0.1228, 0.8733, 0.3972], ["Si", 0.3682, 0.6293, 0.4047], ["Si", 0.6283, 0.3722, 0.3995], ["Si", 0.8724, 0.1199, 0.397], ["Si", 0.6179, 0.8738, 0.397], ["Si", 0.8659, 0.6337, 0.4026], ["Si", 0.9983, 0.2505, 0.3545], ["Si", 0.2515, 0.9992, 0.3543], ["Si", 0.9945, 0.749, 0.3548], ["Si", 0.2512, 0.5014, 0.3562], ["Si", 0.4999, 0.2518, 0.3544], ["Si", 0.7487, 0.9949, 0.3535], ["Si", 0.4925, 0.7464, 0.3551], ["Si", 0.752, 0.5009, 0.3556], ["Si", 0.125, 0.125, 0.3096], ["Si", 0.375, 0.375, 0.3096], ["Si", 0.125, 0.625, 0.3096], ["Si", 0.375, 0.875, 0.3096], ["Si", 0.625, 0.125, 0.3096], ["Si", 0.875, 0.375, 0.3096], ["Si", 0.625, 0.625, 0.3096], ["Si", 0.875, 0.875, 0.3096], ["Si", 0.0, 0.0, 0.2654], ["Si", 0.25, 0.25, 0.2654], ["Si", 0.0, 0.5, 0.2654], ["Si", 0.25, 0.75, 0.2654], ["Si", 0.5, 0.0, 0.2654], ["Si", 0.75, 0.25, 0.2654], ["Si", 0.5, 0.5, 0.2654], ["Si", 0.75, 0.75, 0.2654], ["Si", 0.125, 0.375, 0.2212], ["Si", 0.375, 0.125, 0.2212], ["Si", 0.125, 0.875, 0.2212], ["Si", 0.375, 0.625, 0.2212], ["Si", 0.625, 0.375, 0.2212], ["Si", 0.875, 0.125, 0.2212], ["Si", 0.625, 0.875, 0.2212], ["Si", 0.875, 0.625, 0.2212], ["Si", 0.0, 0.25, 0.1769], ["Si", 0.25, 0.0, 0.1769], ["Si", 0.0, 0.75, 0.1769], ["Si", 0.25, 0.5, 0.1769], ["Si", 0.5, 0.25, 0.1769], ["Si", 0.75, 0.0, 0.1769], ["Si", 0.5, 0.75, 0.1769], ["Si", 0.75, 0.5, 0.1769], ["Si", 0.125, 0.125, 0.1327], ["Si", 0.375, 0.375, 0.1327], ["Si", 0.125, 0.625, 0.1327], ["Si", 0.375, 0.875, 0.1327], ["Si", 0.625, 0.125, 0.1327], ["Si", 0.875, 0.375, 0.1327], ["Si", 0.625, 0.625, 0.1327], ["Si", 0.875, 0.875, 0.1327], ["Si", 0.9982, 0.0042, 0.0853], ["Si", 0.2576, 0.2471, 0.0885], ["Si", 0.0036, 0.4925, 0.0912], ["Si", 0.2493, 0.7557, 0.0874], ["Si", 0.5027, 0.9967, 0.0876], ["Si", 0.7528, 0.2477, 0.0843], ["Si", 0.4996, 0.4947, 0.0869], ["Si", 0.7506, 0.7519, 0.0904], ["Si", 0.1336, 0.3755, 0.0462], ["Si", 0.3808, 0.1227, 0.0425], ["Si", 0.1214, 0.8771, 0.0408], ["Si", 0.3795, 0.6314, 0.0442], ["Si", 0.6175, 0.3652, 0.0395], ["Si", 0.8835, 0.1303, 0.0344], ["Si", 0.6368, 0.8789, 0.0431], ["Si", 0.8742, 0.6172, 0.0521], ["Si", 0.0503, 0.2399, 0.9946], ["Si", 0.2395, 0.0187, 0.9987], ["Si", 0.0003, 0.7248, 0.0056], ["Si", 0.2221, 0.5351, 0.0054], ["Si", 0.518, 0.2152, 0.991], ["Si", 0.7363, 0.0136, 0.9923], ["Si", 0.5395, 0.7238, 0.0034], ["Si", 0.7392, 0.5137, 0.0062], ["O", 0.498, 0.2412, 0.5526], ["Al", 0.1213, 0.2744, 0.5724], ["O", 0.8799, 0.5483, 0.6219], ["O", 0.1489, 0.131, 0.9803], ["Al", 0.7441, 0.4582, 0.6091], ["O", 0.9073, 0.7596, 0.9678], ["Al", 0.5403, 0.6648, 0.8999], ["O", 0.3921, 0.9197, 0.8151], ["O", 0.6961, 0.7984, 0.6974], ["Ti", 0.7109, 0.8754, 0.5488], ["O", 0.0411, 0.3259, 0.949], ["Ti", 0.1729, 0.4734, 0.6995], ["O", 0.2626, 0.3621, 0.5722], ["O", 0.9596, 0.7618, 0.8889], ["O", 0.3118, 0.8724, 0.5668], ["O", 0.2001, 0.8755, 0.6453], ["Al", 0.525, 0.1239, 0.5905], ["O", 0.7031, 0.7734, 0.7809], ["O", 0.4841, 0.997, 0.8951], ["Ti", 0.808, 0.7198, 0.6202], ["O", 0.6389, 0.6177, 0.9902], ["Ti", 0.1845, 0.4345, 0.9109], ["O", 0.1126, 0.6302, 0.9906], ["O", 0.3852, 0.6664, 0.6162], ["O", 0.4737, 0.4389, 0.4845], ["Al", 0.9333, 0.3137, 0.7414], ["Al", 0.9576, 0.0367, 0.5359], ["Ti", 0.8927, 0.338, 0.5232], ["O", 0.2206, 0.5425, 0.8657], ["Ti", 0.6288, 0.9363, 0.6628], ["O", 0.0051, 0.196, 0.5402], ["O", 0.6198, 0.3656, 0.8545], ["Ti", 0.3499, 0.1403, 0.8989], ["Ti", 0.5029, 0.0231, 0.8353], ["O", 0.8051, 0.0057, 0.5508], ["Al", 0.16, 0.826, 0.5479], ["O", 0.1935, 0.6556, 0.7009], ["Ti", 0.0344, 0.5565, 0.5966], ["O", 0.5473, 0.9892, 0.5601], ["O", 0.3253, 0.1161, 0.721], ["O", 0.7814, 0.1734, 0.8332], ["Al", 0.138, 0.973, 0.8376], ["O", 0.6619, 0.5978, 0.603], ["O", 0.8848, 0.3906, 0.7892], ["O", 0.4512, 0.9038, 0.6509], ["O", 0.1137, 0.6812, 0.5703], ["O", 0.0288, 0.4103, 0.5682], ["Ti", 0.7781, 0.1641, 0.6591], ["O", 0.1509, 0.505, 0.6366], ["O", 0.1653, 0.8091, 0.8431], ["Ti", 0.1894, 0.1935, 0.7553], ["Ti", 0.4696, 0.3758, 0.8776], ["Al", 0.3358, 0.8223, 0.6209], ["O", 0.4564, 0.2377, 0.9421], ["O", 0.7556, 0.0272, 0.6959], ["O", 0.3205, 0.8323, 0.7311], ["O", 0.334, 0.6554, 0.799], ["O", 0.3666, 0.4208, 0.6574], ["Ti", 0.3776, 0.2514, 0.6793], ["Al", 0.922, 0.424, 0.9285], ["O", 0.4104, 0.4393, 0.8229], ["Ti", 0.387, 0.9585, 0.7064], ["O", 0.6584, 0.5353, 0.6839], ["Ti", 0.0853, 0.7988, 0.6878], ["O", 0.9768, 0.9698, 0.4856], ["O", 0.1267, 0.1268, 0.4522], ["O", 0.0625, 0.9503, 0.5704], ["O", 0.6416, 0.0034, 0.801], ["Al", 0.4146, 0.877, 0.9249], ["O", 0.986, 0.0132, 0.8485], ["O", 0.5446, 0.9693, 0.7232], ["O", 0.522, 0.2873, 0.7066], ["O", 0.7711, 0.9494, 0.9467], ["O", 0.621, 0.622, 0.4586], ["O", 0.2134, 0.8015, 0.4948], ["Ti", 0.6587, 0.382, 0.7059], ["O", 0.056, 0.9932, 0.6882], ["O", 0.6284, 0.1159, 0.9824], ["O", 0.6368, 0.4675, 0.7646], ["O", 0.2892, 0.5007, 0.7455], ["O", 0.8663, 0.9857, 0.77], ["O", 0.9501, 0.454, 0.4851], ["O", 0.7116, 0.3324, 0.6443], ["Ti", 0.0447, 0.6568, 0.8603], ["O", 0.798, 0.2747, 0.7143], ["Al", 0.4457, 0.8885, 0.533], ["O", 0.3138, 0.969, 0.955], ["O", 0.6162, 0.1147, 0.4562], ["Ti", 0.7777, 0.3345, 0.8363], ["O", 0.5838, 0.6401, 0.8377], ["O", 0.2832, 0.2734, 0.4918], ["O", 0.0215, 0.1803, 0.7426], ["O", 0.44, 0.1786, 0.8485], ["O", 0.4053, 0.7606, 0.8837], ["O", 0.955, 0.7617, 0.6517], ["O", 0.0863, 0.5669, 0.8002], ["Al", 0.9378, 0.5454, 0.7774], ["O", 0.0366, 0.829, 0.7415], ["Ti", 0.2376, 0.484, 0.806], ["O", 0.7025, 0.7058, 0.9016], ["O", 0.861, 0.3593, 0.8826], ["Ti", 0.7035, 0.9268, 0.7496], ["O", 0.7795, 0.3905, 0.5594], ["O", 0.8134, 0.4616, 0.9652], ["O", 0.1144, 0.6164, 0.4569], ["O", 0.7751, 0.8794, 0.8596], ["Ti", 0.6871, 0.6509, 0.7275], ["O", 0.2666, 0.4796, 0.958], ["O", 0.5014, 0.766, 0.9532], ["Al", 0.8252, 0.8124, 0.9222], ["O", 0.7979, 0.2496, 0.4859], ["O", 0.4453, 0.495, 0.5673], ["O", 0.1495, 0.033, 0.7823], ["O", 0.7309, 0.8207, 0.4913], ["O", 0.9136, 0.1164, 0.6313], ["O", 0.1478, 0.1668, 0.6151], ["O", 0.0232, 0.445, 0.7242], ["Ti", 0.3192, 0.4931, 0.6097], ["Ti", 0.7432, 0.7234, 0.8387], ["Al", 0.3273, 0.6697, 0.7394], ["Ti", 0.5126, 0.5508, 0.7928], ["O", 0.1991, 0.3164, 0.7942], ["O", 0.6877, 0.8472, 0.6159], ["O", 0.2324, 0.0526, 0.8748], ["O", 0.5365, 0.7588, 0.5452], ["Ti", 0.0687, 0.0309, 0.6292], ["O", 0.2137, 0.3023, 0.7041], ["O", 0.8413, 0.6091, 0.7384], ["O", 0.841, 0.7569, 0.5671], ["O", 0.4969, 0.647, 0.7422], ["O", 0.2835, 0.3087, 0.8913], ["O", 0.8817, 0.6269, 0.8271], ["O", 0.4142, 0.1625, 0.6333], ["O", 0.4428, 0.9429, 0.4801], ["O", 0.6448, 0.0927, 0.6297], ["Al", 0.0186, 0.9948, 0.7455], ["Ti", 0.8353, 0.0163, 0.8292], ["Al", 0.3236, 0.7807, 0.8347], ["O", 0.4873, 0.5124, 0.907], ["Ti", 0.4012, 0.351, 0.5285], ["Al", 0.5199, 0.6364, 0.5802], ["O", 0.0272, 0.5263, 0.9035]]}, "definitions": "The barrier for holes is the channel's valence edge less the insulator's, and that for electrons is the insulator's conduction edge less the channel's. By our own rule, the glass's valence edge passes over one filled level for every 20 anions, which in oxides usually puts it 0.2 to 0.7 eV under the highest, and with nitrogen can put it further. Its conduction edge passes over up to as many empty levels that are spread over fewer than ten atoms.", "notes_on_the_results": {"why_null": "Most of this design's stacks have no gap, so charge can cross their interfaces and pin the line-up. The mean barriers are left null, as are those of each stack with no gap."}, "run_times": ["r²SCAN and HSE06 on the channel's crystal in our DFT code (8 atoms): 26 s on 16 vCPUs (Intel Xeon).", "melt, quench and vibrations of the glass with PET-MAD, 6 runs (112 atoms): 2,667 to 2,996 s each on 4 vCPUs (AMD EPYC).", "r²SCAN relaxation of the glass in our DFT code, 6 runs (112 atoms): 187 to 575 s each on 16 vCPUs (AMD EPYC, Intel Xeon).", "levels of the glass in our DFT code, once with HSE06 and twice with dielectric-dependent PBE0, 6 runs (112 atoms): 313 to 1,207 s each on 16 vCPUs (AMD EPYC, Intel Xeon).", "melt and quench of the insulator on the channel with PET-MAD, 10 runs (230 atoms): 510 to 1,235 s each on 16 vCPUs (AMD EPYC, Intel Xeon).", "r²SCAN relaxation of the stack in our DFT code, 10 runs (230 atoms): 140 to 668 s each on 16 vCPUs (AMD EPYC, Intel Xeon)."]}